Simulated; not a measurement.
{"formula": "AuZn6Ga", "space_group": "P-1", "property": "Bader charges", "method": {"name": "r²SCAN, with Bader's analysis of the density", "program": "our DFT code", "known_error": "In our tests on over 100 crystals, our DFT code's and VASP's mean charges of an element differed by 0.01 e in the median, and by about 0.3 e at most, in perchlorates, where our DFT code's match a calculation with all the electrons."}, "notes": ["Sites are numbered by element in the order of the structure's list, and are given only where an element's atoms differ by 0.05 e or more.", "A Bader charge is not an oxidation state: in a salt it's usually smaller, and in an alloy it also counts how the atoms share the space.", "Our own script averages the atoms' charges, and gives any maximum of the density on a bond between two like atoms of a non-metal or metalloid to those atoms.", "Electrons between the atoms, as in an electride, count as an atom's unless the density has a maximum there.", "The values leave out spin–orbit coupling."], "structure": {"cell": {"a": 4.504, "b": 5.588, "c": 6.01, "alpha": 110.93, "beta": 105.12, "gamma": 104.08}, "sites": [["Au", "1a", 0, 0, 0], ["Zn", "2i", 0.1377, 0.6708, 0.2493], ["Zn", "2i", 0.2605, 0.2919, 0.5037], ["Zn", "2i", 0.373, 0.8792, 0.7415], ["Ga", "1e", 0.5, 0.5, 0]], "relaxed_in": "r²SCAN", "starting_structure": "a calculated one from the Alexandria database"}, "values": {"mean_charges_e": {"Au": -0.87, "Zn": 0.15, "Ga": -0.03}, "charges_of_unlike_sites_e": {"Zn1": 0.11, "Zn2": 0.13, "Zn3": 0.2}, "mean_basin_volumes_Å3": {"Au": 22.1, "Zn": 14.6, "Ga": 16.9}}, "ground_state": {"method": "r²SCAN", "program": "our DFT code", "energy_above_hull_meV_per_atom": 59, "magnetic_order": "none"}, "run_times": {"this_property": ["Our DFT code, r²SCAN single point with Bader charges (8 atoms, 792 k-points): 20 s on 16 vCPUs (AMD EPYC)."]}}